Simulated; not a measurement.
{"formula": "TiSi2", "space_group": "Fddd", "property": "lattice thermal conductivity", "of": {"temperature_K": 300}, "method": {"name": "the phonons' Boltzmann equation with three-phonon, four-phonon and isotope scattering but none by electrons, and wave-like tunnelling between branches, on forces from r²SCAN", "program": "The DFT code, phono3py 4.13 and FourPhonon 1.3, with our own scripts for the force constants", "known_error": "In our test on six metals, against the lattice's part in published calculations that have the electrons' scattering, three came within 15% and three were about 2 to 4 times too high, and four carbides and nitrides that we checked for their high values were 4 to 9 times too high."}, "notes": ["The conductivity is a mean over directions, for the perfect lattice as it is at 0 K, whether or not that survives to this temperature.", "The force constants were fitted to the forces in 156 randomly displaced supercells, without the long-range forces of Born charges, which need a gap.", "In r²SCAN the crystal has no gap, or one of under 0.1 eV. Heat that electrons carry, which is most of a good metal's, is left out, and so is their scattering of phonons. In our test, InAs, InSb and black phosphorus, whose calculated gaps are under 0.1 eV, came within 13% of their measured conductivities. Cu, TiC and θ-TaN came within 15% of the lattice's part in published calculations that have that scattering, but W was 4 times as high. Al was about 2 to 3.5 times as high as published even without it.", "The strongest bonds set the cubic forces' share, which says little of a loosely held atom.", "The carriers' medians are weighted by the heat that each mode carries, and that of the free path needn't be the product of the other two. These medians follow whichever modes still carry the heat, so more scattering can raise them.", "Branches are counted from the lowest at each wavevector.", "The phonons' mesh has 2,156 wavevectors, and a listed mode's share of the heat is that of all its equivalent wavevectors together. The modes nearest Γ also stand for the longer waves that the mesh misses, so their shares, and those of the lowest frequencies, depend on the mesh.", "Tunnelling between branches is in the conductivity, and is left out of the shares of the heat and of the medians. Tunnelling isn't calculated again for any figure in grains, with one isotope or without four-phonon scattering.", "The grains' walls are taken to scatter every phonon.", "The heat capacity and the diffusivity too are the vibrations' alone.", "The supercells' electrons are smeared by 0.2 eV, which weakens any anomaly that comes from the Fermi surface.", "Wavevectors q are in the reciprocal axes of the conventional cell.", "The remaining notes are on the crystal's structure and ground state.", "A real form can lie above another if it is made at high pressure or temperature. DFT can also misrank two forms, as r²SCAN puts rutile above anatase, and hcp Co above bcc."], "values": {"conductivity_W_per_m_K": 31, "conductivity_by_axis_W_per_m_K": {"a": 29, "b": 25, "c": 39}, "isotopically_pure_conductivity_W_per_m_K": 35, "conductivity_in_100_nm_grains_W_per_m_K": 20, "lattice_thermal_diffusivity_mm2_per_s": 12, "isochoric_heat_capacity_MJ_per_m3_K": 2.54, "heat_carriers": {"median_free_path_nm": 37, "median_speed_km_per_s": 4.0, "median_lifetime_ps": 9.7, "percent_of_heat_capacity_that_carries_half_the_heat": 3.7}, "frequency_below_which_heat_is_carried_cm-1": {"50%": 158, "90%": 287}, "percent_of_heat_by_frequency_cm-1": {"0 to 50": 9, "50 to 100": 18, "100 to 150": 19, "150 to 200": 19, "200 to 250": 13, "250 to 300": 14, "300 to 350": 4, "over 350": 3}, "percent_of_heat_by_branch": {"1": 24, "2": 18, "3": 23, "4": 4, "5": 3, "6": 3, "7 to 18": 25}, "modes_that_carry_the_most_heat": [{"branch": 1, "at": "q = (0, 0, 1/7)", "equivalent_wavevectors": 2, "frequency_cm-1": 24, "speed_km_per_s": 4.3, "lifetime_ps": 450, "percent_of_heat": 2.2}, {"branch": 3, "at": "q = (0, 1/7, 1/7)", "equivalent_wavevectors": 4, "frequency_cm-1": 66, "speed_km_per_s": 8.4, "lifetime_ps": 53, "percent_of_heat": 1.7}, {"branch": 1, "at": "q = (0, 1/7, 0)", "equivalent_wavevectors": 2, "frequency_cm-1": 24, "speed_km_per_s": 4.2, "lifetime_ps": 350, "percent_of_heat": 1.7}, {"branch": 3, "at": "q = (0, 0, 1/7)", "equivalent_wavevectors": 2, "frequency_cm-1": 57, "speed_km_per_s": 10, "lifetime_ps": 55, "percent_of_heat": 1.4}, {"branch": 3, "at": "q = (1/11, 1/7, 1/7)", "equivalent_wavevectors": 8, "frequency_cm-1": 85, "speed_km_per_s": 8.0, "lifetime_ps": 23, "percent_of_heat": 1.3}, {"branch": 2, "at": "q = (0, 0, 1/7)", "equivalent_wavevectors": 2, "frequency_cm-1": 29, "speed_km_per_s": 5.2, "lifetime_ps": 140, "percent_of_heat": 1.0}, {"branch": 3, "at": "q = (1/11, 0, 1/7)", "equivalent_wavevectors": 4, "frequency_cm-1": 76, "speed_km_per_s": 8.7, "lifetime_ps": 28, "percent_of_heat": 1.0}, {"branch": 3, "at": "q = (1/11, 0, 0)", "equivalent_wavevectors": 2, "frequency_cm-1": 57, "speed_km_per_s": 8.8, "lifetime_ps": 42, "percent_of_heat": 1.0}], "heat_capacity_weighted_anharmonic_linewidth_percent_of_frequency": 0.32, "cubic_forces_at_classical_thermal_displacements_percent_of_harmonic": 14, "four_phonon_percent_of_heat_carrying_phonons_scattering": 15, "tunnelling_percent_of_conductivity": 1}, "measured": ["Measured: thermal conductivity 46.4 W/(m K) (293 K).", "Measured: thermal conductivity 46 W/(m K) (298 K).", "Measured: thermal conductivity 0.46 W/(cm K) (orthorhombic)."], "structure": {"origin_choice": 2, "cell": {"a": 4.779, "b": 8.24, "c": 8.514}, "sites": [["Ti", "8a", 0.125, 0.125, 0.125], ["Si", "16f", 0.125, 0.4624, 0.125]], "relaxed_in": "r²SCAN", "starting_structure": "a measured one from the Crystallography Open Database"}, "ground_state": {"method": "r²SCAN", "program": "dft", "energy_above_hull_meV_per_atom": 23, "magnetic_order": "none"}, "notes_on_the_results": {"notes": ["The conductivity would be 24% higher without four-phonon scattering, and 2% lower in the relaxation-time approximation.", "Our own correction for the longest sound waves, which phono3py's mesh samples poorly, gives 7% of the conductivity.", "A separate calculation of its harmonic spectrum, by frozen waves, found no imaginary mode at its own wavevectors.", "The remaining notes are on the crystal's structure and ground state.", "The crystal lies 23 meV per atom above another structure of this formula, one from the Materials Project in space group Cmcm."]}, "run_times": {"this_property": ["Drawing of randomly displaced supercells: 1 s on 4 vCPUs (AMD EPYC).", "r²SCAN single point, 154 runs: from 5 s (18 atoms, 75 k-points) to 41 s (30 atoms, 112 k-points) on 16 vCPUs, summing to 36 min.", "r²SCAN single point, 6 runs (18 atoms, 50 k-points): 12 to 13 s each on 4 vCPUs (AMD EPYC), summing to 76 s.", "phono3py and FourPhonon, phonon Boltzmann transport with three-phonon scattering and randomly sampled four-phonon processes, after a fit of force constants to given forces (6 atoms, 2,156 three-phonon q-points): 5.8 min on 16 vCPUs (AMD EPYC).", "Together these used 11 vCPU-hours."]}}